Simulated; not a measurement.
{"what": "The passage of one Zn atom through hexagonal bilayer SiO₂ with no defect.", "series": ["Metals through hexagonal bilayer SiO₂ with no defect (the metal changes)", "Zn through openings in hexagonal bilayer SiO₂ (the opening changes)", "Zn through sheets with no defect (the sheet changes)"], "method": "Plane-wave PAW DFT in our DFT code, with a smooth cutoff about 540 eV, Gaussian smearing of 0.01 eV, a dipole correction and a search for lower electronic states at each minimum and top. Structures, and every value that names no other method, are from r²SCAN+rVV10 on Γ alone, at its own lattice constant. The values of HSE06+rVV10, rev-vdW-DF2, RPBE are single points at those structures, and not their own minima or saddles. HSE06's rVV10 has our DFT code's own fitted damping. RPBE has no dispersion. The periodic cell is neutral, with one guest, and the sheet free-standing, with no substrate, metal film or field. Energies are static, with no zero-point or thermal terms, and with collinear spin and no spin–orbit coupling.", "search": "The learned potential PET-MAD-S 1.6 proposed the structures: it dropped the atom on up to ten spots of each face (or of one, where they're alike) and put it at 16 random places in the sheet, all within 3.2 Å of the cell's middle, and relaxed 2 ways through, of which 1 had its minima relaxed in DFT. The minima and tops given here were then relaxed in r²SCAN+rVV10, with every atom free and the cell fixed, the tops by a climbing elastic band. The atom was also dropped on any of the usual sites that those lacked in r²SCAN+rVV10 itself. The path is the lowest over all those hops, which may be joined through copies by symmetry. Hops that looked far lower than the highest weren't climbed. No path was tried on which the atom stays behind in place of one of the sheet's, so a lower route may exist.", "lab_check": "The barriers are unchecked, as we found no measured one for a metal's passage through a known opening. Against related measurements, mostly on supported sheets or bulk crystals, r²SCAN+rVV10 missed two of our marks. Taking a top under the free atom's energy plus 0.3 eV as passable, it gave 4 of 5 reported outcomes (3 of them inferred with DFT's help), but not the only one that was blocked, Au at bilayer silica. For K on graphene it gave a binding 46% (0.46 eV) stronger, and a height just over 7% lower, than those on graphite, against marks of 25% and 7%. It met our marks on 6 bond lengths in graphene's holes (1.2% off on average; 4 are EXAFS fits of N-doped carbon powders) and on adatoms' sites and magnetism (5 of 6 right, but not Co's site).", "known_errors": "The search can miss a lower path or minimum. A second one, with other random starts and twice the effort, moved 5 of 58 random cases' barriers by over 0.1 eV: one down by 0.4 eV (53%), and four up by 8 to 14%. Another learned potential led DFT to a barrier over 0.1 eV lower in 2 of 27 (by 4 to 5%), and to such a deeper minimum in 1 of 28 (by 7% of its binding). Cells about twice as large moved 10 barriers by 0.05 eV on average (1.5% of their mean, but 45% of the smallest), and their binding energies by up to 7%, though the cases that depend most on the k-mesh weren't among them. In 4 cases VASP, on the same structures, differed by up to 0.02 eV in the barrier (at most 8%) and up to 0.13 eV in the binding energy (29% of that one).", "definitions": "A minimum counts if the guest has pulled none of the sheet's atoms from its place, or else only where no other was found. A landing is the lowest such one that an atom dropped from that side relaxed into, which can lie within the sheet, or at which the proposed paths stopped at over 2.6 Å from the middle on that side, if the way from there has the same top. A barrier is the path's top over that landing, so it leaves out the energy to get away again afterwards. The binding energy is the free atom's and the empty sheet's, less that of the deepest minimum that counts, which needn't lie on the path. A height is over the sheet's middle plane, as that lies about the atom. The solid metal is hcp Zn.", "empty_sheet": {"cell": "Si28O56", "unstrained_lattice_constant_A": 5.262, "faces_are_alike": true, "widest_straight_channel_radius_to_the_nuclei_A": 2.62, "cell_moment_muB": {"r²SCAN+rVV10": 0.0, "HSE06+rVV10": 0.0, "rev-vdW-DF2": 0.0, "RPBE": 0.0}, "highest_filled_and_lowest_empty_level_from_the_upper_vacuum_eV": {"r²SCAN+rVV10": [-8.43, -2.34], "HSE06+rVV10": [-9.31, -2.25]}}, "free_atom_moment_muB": {"r²SCAN+rVV10": 0.0, "HSE06+rVV10": 0.0, "rev-vdW-DF2": 0.0, "RPBE": 0.0}, "energies": {"barrier_from_above_eV": {"r²SCAN+rVV10": 0.96, "HSE06+rVV10": 1.09, "rev-vdW-DF2": 1.14, "RPBE": 1.65}, "binding_energy_eV": {"r²SCAN+rVV10": 0.12, "HSE06+rVV10": 0.12, "rev-vdW-DF2": 0.09, "RPBE": -0.12}, "top_over_the_free_atom_eV": {"r²SCAN+rVV10": 0.84, "HSE06+rVV10": 0.97, "rev-vdW-DF2": 1.05, "RPBE": 1.77}, "deepest_minimum_over_the_solid_metal_eV": {"r²SCAN+rVV10": 1.57}, "top_over_the_solid_metal_eV": {"r²SCAN+rVV10": 2.52}}, "agreement": {"barrier_from_above": "The 4 functionals span 0.69 eV (72% of r²SCAN+rVV10's value), and agree on the sign.", "binding_energy": "The 4 functionals span 0.24 eV (200% of r²SCAN+rVV10's value), and differ in sign.", "top_over_the_free_atom": "The 4 functionals span 0.93 eV (111% of r²SCAN+rVV10's value), and agree on the sign."}, "rates": {"about": "log₁₀ of the passages a second of an atom at the upper landing, by Arrhenius's law with an assumed, and not calculated, attempt frequency of 10¹³ per second. It leaves out getting away on the far side, and the atom's leaving by easier ways.", "at_100_C": {"r²SCAN+rVV10": 0.0, "HSE06+rVV10": -1.7, "rev-vdW-DF2": -2.4, "RPBE": -9.3, "spread_in_decades": 9.3}, "at_400_C": {"r²SCAN+rVV10": 5.8, "HSE06+rVV10": 4.8, "rev-vdW-DF2": 4.5, "RPBE": 0.6, "spread_in_decades": 5.2}}, "landing_from_above": {"height_A": 4.7, "nearest_neighbours_A": {"O": [3.66, 3.66, 3.67, 3.67, 3.67, 3.68], "Si": [4.33, 4.33, 4.33, 4.34, 4.34, 4.34]}, "guest_hirshfeld_moment_muB": 0.0, "guest_bader_charge_e": 0.04, "largest_move_of_a_sheet_atom_A": 0.05, "cell_moment_muB": {"r²SCAN+rVV10": 0.0, "HSE06+rVV10": 0.0, "rev-vdW-DF2": 0.0, "RPBE": 0.0}, "highest_filled_and_lowest_empty_level_from_the_upper_vacuum_eV": {"r²SCAN+rVV10": [-6.09, -2.39], "HSE06+rVV10": [-6.18, -2.28]}}, "top_of_the_path": {"height_A": 2.22, "nearest_neighbours_A": {"O": [2.71, 2.71, 2.71, 2.71, 2.71, 2.71], "Si": [3.12, 3.12, 3.12, 3.12, 3.12, 3.12]}, "guest_hirshfeld_moment_muB": 0.0, "guest_bader_charge_e": 0.13, "largest_move_of_a_sheet_atom_A": 0.09, "cell_moment_muB": {"r²SCAN+rVV10": 0.0, "HSE06+rVV10": 0.0, "rev-vdW-DF2": 0.0, "RPBE": 0.0}, "highest_filled_and_lowest_empty_level_from_the_upper_vacuum_eV": {"r²SCAN+rVV10": [-5.38, -2.19], "HSE06+rVV10": [-5.64, -2.07]}, "energy_of_bending_the_sheet_alone_eV": 0.14}, "path": {"about": "From above to below, in r²SCAN+rVV10. Energies count from the landing from above, and the images' include the smearing's entropy.", "steps": [{"minimum_eV": 0.0, "height_A": 4.7, "nearest_neighbours_A": {"O": [3.66, 3.66, 3.67, 3.67, 3.67, 3.68], "Si": [4.33, 4.33, 4.33, 4.34, 4.34, 4.34]}}, {"hop": "climbed", "top_eV": 0.96, "images_height_A": [4.7, 3.83, 3.12, 2.22, 1.58, 1.13, 0.55, -0.0], "images_eV": [0.0, 0.14, 0.55, 0.96, 0.76, 0.51, 0.22, 0.11], "images_cell_moment_muB": [0, 0, 0, 0, 0, 0, 0, 0]}, {"minimum_eV": 0.11, "height_A": -0.0, "nearest_neighbours_A": {"O": [3.1, 3.1, 3.1, 3.1, 3.1, 3.1], "Si": [3.45, 3.45, 3.45, 3.45, 3.45, 3.45]}}, {"hop": "a copy of another by symmetry", "top_eV": 0.96, "images_height_A": [0.0, -0.55, -1.13, -1.58, -2.22, -3.12, -3.83, -4.7], "images_eV": [0.11, 0.22, 0.51, 0.76, 0.96, 0.55, 0.14, 0.0], "images_cell_moment_muB": [0, 0, 0, 0, 0, 0, 0, 0]}, {"minimum_eV": 0.0, "height_A": -4.7, "nearest_neighbours_A": {"O": [3.66, 3.66, 3.67, 3.67, 3.67, 3.68], "Si": [4.33, 4.33, 4.33, 4.34, 4.34, 4.34]}}]}, "structures": {"about": "Cartesian positions in Å, from r²SCAN+rVV10, of the guest and of 24 of the sheet's atoms about its way.", "cell": [[13.155, 4.557, 0.0], [-10.524, 9.114, 0.0], [0.0, 0.0, 18.0]], "empty": ["Si 0.00 3.04 1.61", "O 0.00 3.04 0.00", "Si 0.00 3.04 -1.61", "Si 2.63 1.52 1.61", "O 2.63 1.52 0.00", "Si 2.63 1.52 -1.61", "O 1.32 2.29 2.15", "O 1.31 2.26 -2.15", "O 2.62 0.00 2.15", "O 2.65 0.00 -2.15", "O -1.31 2.27 2.15", "O -1.32 2.29 -2.15", "Si -2.63 -1.52 1.61", "Si -2.63 -1.52 -1.61", "Si 0.00 -3.04 1.61", "O 0.00 -3.04 0.00", "Si 0.00 -3.04 -1.61", "O -1.31 -2.27 2.15", "O -1.32 -2.29 -2.15", "Si -2.63 1.52 -1.61", "O -2.64 0.00 2.15", "O -2.62 0.00 -2.15", "O 1.32 -2.29 2.15", "O 1.31 -2.26 -2.15"], "landing_from_above": ["Zn -0.01 -0.01 4.70", "Si 0.00 3.04 1.61", "O 0.00 3.04 0.00", "Si 0.00 3.04 -1.61", "Si 2.63 1.52 1.61", "O 2.63 1.52 0.00", "Si 2.63 1.52 -1.61", "O 1.31 2.28 2.15", "O 1.33 2.30 -2.15", "O 2.64 0.00 2.15", "O 2.60 0.00 -2.15", "O -1.32 2.28 2.15", "O -1.30 2.25 -2.15", "Si -2.63 -1.52 1.61", "Si -2.63 -1.52 -1.61", "Si 0.00 -3.04 1.61", "O 0.00 -3.04 0.00", "Si 0.00 -3.04 -1.61", "O -1.32 -2.28 2.15", "O -1.30 -2.25 -2.15", "Si -2.63 1.52 -1.61", "O -2.63 0.00 2.15", "O -2.66 0.00 -2.15", "O 1.31 -2.28 2.15", "O 1.33 -2.30 -2.15"], "top_of_the_path": ["Zn 0.00 0.00 2.22", "Si -0.01 3.06 1.61", "O -0.01 3.05 0.00", "Si 0.00 3.04 -1.61", "Si 2.65 1.54 1.61", "O 2.64 1.53 0.00", "Si 2.63 1.52 -1.61", "O 1.35 2.35 2.16", "O 1.32 2.28 -2.14", "O 2.71 0.01 2.16", "O 2.63 0.00 -2.14", "O -1.36 2.34 2.16", "O -1.32 2.27 -2.14", "Si -2.65 -1.54 1.61", "Si -2.63 -1.52 -1.61", "Si 0.01 -3.06 1.61", "O 0.01 -3.05 0.00", "Si 0.00 -3.04 -1.61", "O -1.35 -2.35 2.16", "O -1.31 -2.28 -2.14", "Si -2.63 1.52 -1.61", "O -2.71 -0.01 2.16", "O -2.64 0.00 -2.14", "O 1.36 -2.34 2.16", "O 1.32 -2.28 -2.14"]}, "run_times": ["relaxation with r²SCAN+rVV10 in our DFT code (12 atoms): 12 s on 8 vCPUs (AMD EPYC).", "starting structures, relaxed by the learned potential PET-MAD-S 1.6 (84 atoms): 62 s on 4 vCPUs (AMD EPYC).", "r²SCAN+rVV10 relaxations in our DFT code, with searches for lower electronic states, 8 runs (84 to 85 atoms): 29 to 187 s each on 16 vCPUs (AMD EPYC).", "a search for resting places and paths, by the learned potential PET-MAD-S 1.6 (85 atoms): 359 s on 8 vCPUs (AMD EPYC).", "r²SCAN+rVV10 climbing elastic band in our DFT code, with a search for lower electronic states at its top (85 atoms): 630 s on 16 vCPUs (Intel Xeon).", "single points in our DFT code, with searches for lower electronic states, by r²SCAN+rVV10, rev-vdW-DF2, RPBE, 4 runs (1 to 85 atoms): 28 to 139 s each on 16 vCPUs (AMD EPYC).", "HSE06+rVV10 single point in our DFT code, started from r²SCAN+rVV10's, with searches for lower electronic states, 4 runs (1 to 85 atoms): 15 to 19 s each on one H200.", "single points in our DFT code, with searches for lower electronic states, by r²SCAN+rVV10 (84 atoms): 24 s on 16 vCPUs (AMD EPYC).", "r²SCAN+rVV10 relaxation of the solid metal in our DFT code (2 atoms): 17 s on 8 vCPUs (AMD EPYC)."]}